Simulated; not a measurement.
{"formula": "BiNiAtO6", "space_group": "P-31c", "property": "Bader charges", "method": {"name": "r²SCAN+U (U = 2.4 eV on Ni), with Bader's analysis of the density", "program": "our DFT code", "known_error": "In our tests on over 100 crystals, our DFT code's and VASP's mean charges of an element differed by 0.01 e in the median, and by about 0.3 e at most, in perchlorates, where our DFT code's match a calculation with all the electrons."}, "notes": ["A Bader charge is not an oxidation state: in a salt it's usually smaller, and in an alloy it also counts how the atoms share the space.", "Our own script averages the atoms' charges, and gives any maximum of the density on a bond between two like atoms of a non-metal or metalloid to those atoms.", "The values leave out spin–orbit coupling.", "The remaining notes are on the crystal's structure and ground state.", "Nearly all the compounds of At from which the hull is built are copies of like elements' compounds, so a missing competing phase is likelier than usual.", "Spin–orbit coupling, left out unless a result names it, is strong in At. In our r²SCAN tests it raised four astatides' formation energies by 0.2 eV per At atom, lowered KAtF₄'s by as much, and narrowed the astatides' gaps by up to 0.9 eV.", "In our tests on oxides of divalent Mn or Ni, the gap in r²SCAN with a U was mostly too narrow, by up to 1.8 eV.", "r²SCAN+U can choose the wrong magnetic order, or give one to a crystal that really has none."], "caution": "The crystal's structure or ground state is in some doubt; see the notes after the results.", "structure": {"cell": {"a": 5.309, "c": 9.983}, "sites": [["Bi", "2b", 0, 0, 0], ["Ni", "2c", "1/3", "2/3", 0.25], ["At", "2d", "2/3", "1/3", 0.25], ["O", "12i", 0.0062, 0.3645, 0.6384]], "relaxed_in": "r²SCAN+U (U = 2.4 eV on Ni)", "starting_structure": "a guess, made by putting other elements into another crystal's structure, with its cell estimated from like compounds, by learned potentials and a fit to DFT's volumes"}, "values": {"mean_charges_e": {"Bi": 2.13, "Ni": 1.38, "At": 3.25, "O": -1.13}, "mean_basin_volumes_Å3": {"Bi": 17.8, "Ni": 8.7, "At": 11.6, "O": 14.0}}, "ground_state": {"method": "r²SCAN+U", "program": "our DFT code", "energy_above_hull_meV_per_atom": 83, "magnetic_order": "antiferromagnetic"}, "notes_on_the_results": {"notes": ["The remaining notes are on the crystal's structure and ground state.", "The ground state's band edges weren't searched for again with spin–orbit coupling, so its gap with that may be too wide."]}, "run_times": {"this_property": ["Our DFT code, r²SCAN+U single point with Bader charges (36 atoms, 96 k-points, spin-polarised): 98 s on 16 vCPUs (Intel Xeon)."]}}